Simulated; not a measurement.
{"material": "Fm-3m CaF₂(110) on Im-3m Nb(110)", "what": "A dielectric film's permittivity, and the inverse capacitance of its ideal interface, calculated in r²SCAN+rVV10", "check_against_measurements": "The interface capacitance from this method failed its check against measurements, so it is only an ideal, abrupt interface's and shouldn't be taken for a real device's. On six measured capacitors it did worse than guessing, being about 60 m²/F too low for two of amorphous Al₂O₃, for which sapphire stood in, and from 7 too low to 9 too high for the others. The permittivities were far better than guessing, but also missed the bars that were set beforehand: the static one through a few crystals with soft modes, and the electronic one narrowly.", "cell": {"method": "Both lattices are from r²SCAN+rVV10 in VASP, and the electrode is strained to fit the film. This is the pair's smallest fit, whose faces needn't be those that would grow. The learned potential PET-MAD, with D3's dispersion, relaxed 32 placings and chose the endings and how the two lie. r²SCAN+rVV10 in our DFT code then relaxed the stack to 0.01 eV/Å, within any symmetry that it nearly had, and with the electrode's last 3 Å held where that potential left it. The DFT runs have no spin. It wasn't searched for unstable modes, and nothing tests whether the two would react.", "film": {"bulk_lattice_lengths_A": [5.427, 5.427, 5.427], "atoms": 66, "thickness_between_outer_atoms_A": 19.4, "plane_at_the_interface_before_relaxing": "2 Ca and 4 F"}, "electrode": {"bulk_lattice_lengths_A": [3.294, 3.294, 3.294], "atoms": 30, "thickness_between_outer_atoms_A": 10.2, "plane_at_the_interface_before_relaxing": "6 Nb", "strain_in_the_plane": "−4.9% and −4.9%"}, "shortest_distance_across": "2.15 Å, from the electrode's Nb to the film's F"}, "definitions": "The permittivity is along the film's normal. For a film of thickness t, 1/C per area is t/(ε ε₀) plus this one interface's inverse capacitance, and a capacitor's other interface adds its own. t counts from where the film would begin if all its atoms had the density of its middle, and each Å by which that plane is moved into the film adds 11.29/ε m²/F. A negative value only means that the film acts thinner than t. The added oxide thickness is the same quantity in Å of SiO₂. The electrode's imperfect screening is included. A small part of that, the Fermi level's rise within its bands, was worked out from its levels outside the program. Here t counts from 1.47 Å above the electrode's highest atom. Our DFT code's own output counts t from the input's dielectric_boundary, midway between the two sides, and lacks that small part, so it prints another value.", "with_relaxed_ions": {"method": "r²SCAN+rVV10, on 5×4 k-points with 0.15 eV of Gaussian smearing. A charged sheet over the film draws in 3×10¹² electrons per cm², and the values come from a straight line through the potential's change in the film. The ions relax in its field, at 0 K, with the film free along its normal and in shear but clamped in its plane. Constant forces cancel those that the first relaxation left.", "program": "Our DFT code (PAW, 500 eV)", "known_error": "The permittivity was a median of 4% from measurements at room temperature, on 39 crystals, but four of the five measured above 30 came out 18 to 110% too high. The inverse capacitance failed its check, and in trials on about 40 stacks a thicker film, a tighter relaxation or an electrode's finer k-mesh moved it by up to 0.8 m²/F, but for one that then fell into another structure.", "warnings": ["Some of these results are doubtful; see the notes after them."], "errors_from_the_lines_bend_and_any_leak_alone": {"permittivity": 0.1, "inverse_capacitance_m2_per_F": 0.3}, "static_permittivity": 6.97, "inverse_interface_capacitance_m2_per_F": -1.8, "added_oxide_thickness_A": -0.6, "notes_on_the_results": {"warnings": ["The gate stack's results may be inaccurate because the permittivity varies by 1.9% near the middle of the film. Use a thicker film of one material."]}}, "with_frozen_ions": {"method": "r²SCAN+rVV10, on 5×4 k-points with 0.15 eV of Gaussian smearing. A charged sheet over the film draws in 3×10¹² electrons per cm², and the values come from a straight line through the potential's change in the film. The ions are frozen.", "program": "Our DFT code (PAW, 500 eV)", "known_error": "The permittivity was 5% too high on average, against 36 measured crystals. This inverse capacitance wasn't compared with measurements. A k-mesh twice as fine moved it by up to 0.3 m²/F on ten electrodes. VASP repeated it within 0.5 on five of the six stacks that had a value in both codes.", "errors_from_the_lines_bend_and_any_leak_alone": {"permittivity": 0.002, "inverse_capacitance_m2_per_F": 0.05}, "electronic_permittivity": 2.21, "inverse_interface_capacitance_m2_per_F": -0.1, "added_oxide_thickness_A": 0.0}, "bulk_crystal": {"method": "The dielectric response of the film's bulk crystal in r²SCAN+rVV10, along the film's normal, at 0 K and in a fixed cell", "program": "our DFT code", "known_error": "Against measurements, the electronic value was 5% too high on average (41 crystals). The static one was a median of 5% off (43), but up to 60% too high where a mode is soft, and over three times too high in rutile.", "pressure_at_this_lattice_GPa": -0.5, "static_permittivity": 7.05, "electronic_permittivity": 2.2}, "structure": {"about": "As relaxed above. The first 66 atoms are the film's.", "cell_in_the_plane_A": [[0.0, 5.427], [-7.675, 0.0]], "symbols": "Ca F F Ca F F Ca F F Ca F F Ca F F Ca F F Ca F F Ca F F Ca F F Ca F F Ca F F Ca F F Ca F F Ca F F Ca F F Ca F F Ca F F Ca F F Ca F F Ca F F Ca F F Ca F F Nb Nb Nb Nb Nb Nb Nb Nb Nb Nb Nb Nb Nb Nb Nb Nb Nb Nb Nb Nb Nb Nb Nb Nb Nb Nb Nb Nb Nb Nb", "positions_A": "-3.70 5.60 37.54; -1.78 1.47 37.70; -1.78 4.31 37.70; -1.78 2.89 35.86; -3.70 4.24 35.76; -3.70 1.54 35.76; -3.70 5.60 33.84; -1.78 1.53 33.88; -1.78 4.25 33.88; -1.78 2.89 31.97; -3.70 4.25 31.95; -3.70 1.54 31.95; -3.70 0.18 30.04; -1.78 1.53 30.04; -1.78 4.25 30.05; -1.78 2.89 28.13; -3.70 4.25 28.13; -3.70 1.54 28.13; -3.70 0.18 26.22; -1.77 1.54 26.23; -1.78 4.25 26.21; -1.77 2.89 24.30; -3.71 4.25 24.30; -3.67 1.54 24.33; -3.70 5.61 22.43; -1.77 1.52 22.36; -1.75 4.22 22.37; -1.81 2.80 20.44; -3.70 4.25 20.58; -3.82 1.56 20.54; -3.66 5.56 18.74; -1.70 0.78 19.34; -2.72 3.42 18.31; -7.54 5.60 37.54; -5.62 1.47 37.70; -5.62 4.31 37.70; -5.62 2.89 35.86; -7.54 4.24 35.76; -7.54 1.54 35.76; -7.54 5.60 33.84; -5.62 1.53 33.88; -5.62 4.25 33.88; -5.62 2.89 31.97; -7.54 4.25 31.95; -7.54 1.54 31.95; 0.14 0.18 30.04; -5.62 1.53 30.05; -5.62 4.25 30.04; -5.62 2.89 28.13; 0.14 4.25 28.13; -7.53 1.54 28.13; -7.54 0.18 26.22; -5.62 1.54 26.21; -5.61 4.25 26.22; -5.62 2.89 24.30; -7.53 4.25 24.31; 0.12 1.53 24.30; 0.14 0.17 22.38; -5.60 1.53 22.46; -5.66 4.25 22.35; -5.58 2.93 20.43; 0.10 4.18 20.35; -7.32 1.55 20.51; -7.38 0.23 18.65; -5.49 1.52 18.34; -5.52 4.26 18.38; -0.28 2.43 6.00; -1.56 1.53 8.38; -0.28 2.43 10.83; -1.56 1.55 13.26; -0.29 2.45 15.69; -2.83 3.33 6.00; -4.11 2.43 8.38; -2.84 3.34 10.87; -4.13 2.45 13.46; -2.77 3.33 16.16; -5.39 4.24 6.00; -6.67 3.34 8.38; -5.38 4.23 10.92; -6.64 3.30 13.36; -5.45 4.21 16.07; -0.28 5.14 6.00; -1.56 4.24 8.38; -0.27 5.15 10.82; -1.59 4.25 13.31; -0.31 5.13 15.58; -2.83 0.62 6.00; -4.11 5.15 8.38; -2.85 0.63 10.86; -4.15 5.15 13.41; -2.83 0.63 15.64; -5.39 1.53 6.00; -6.67 0.62 8.38; -5.40 1.52 10.88; -6.66 0.60 13.34; -5.40 1.53 16.02"}, "run_times": ["structure search with the learned potential PET-MAD and D3 (96 atoms): 148 s on 16 vCPUs (AMD EPYC).", "r²SCAN+rVV10 relaxation of the stack in our DFT code (96 atoms): 528 s on 16 vCPUs (AMD EPYC).", "r²SCAN+rVV10 gating of the stack with frozen ions in our DFT code (96 atoms): 618 s on 16 vCPUs (AMD EPYC).", "r²SCAN+rVV10 gating of the stack with relaxed ions in our DFT code (96 atoms): 1,101 s on 32 vCPUs (AMD EPYC).", "r²SCAN+rVV10 dielectric response of the bulk crystal in our DFT code (3 atoms): 15 s on 16 vCPUs (AMD EPYC)."]}